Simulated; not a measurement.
{"formula": "TlCoVCl6", "space_group": "C2", "property": "magnetic ground state among collinear orders", "method": {"name": "r²SCAN+U+rVV10 (U = 2.3 eV on Co and 1 eV on V)", "program": "dft", "known_error": "On oxides and halides with a U in our tests, it told rightly whether a magnet has a net moment or is an antiferromagnet in 158 of 184, missed measured ordered moments by 0.3 μB on average, and gave an order to 10 of 11 that really have none. Its competing phases and elements may have used any of our builds. Put on one zero, their energies agreed within 0.13 meV per atom in nine of ten, but about one magnetic run in fifty ended in another state."}, "notes": ["The moments are spins alone, and a site's is that within a sphere whose radius is about 0.4 of its atom's shortest bond.", "A label such as Cl3 counts that element's sites, in the structure's order.", "The values with spin–orbit coupling rest on a further run, with no atom moved and the spins started along c. All the others leave it out.", "In our tests on five chlorides and bromides, the gap in r²SCAN with a U was up to 1.5 eV too narrow.", "With a U, an order of the d orbitals can distort a crystal far more than it really does."], "caution": "Some of these results are doubtful; see the notes after them.", "structure": {"cell": {"a": 6.291, "b": 10.858, "c": 6.94, "beta": 90.89}, "sites": [["Tl", "2a", 0, 0, 0], ["Co", "2b", 0, 0.669, 0.5], ["V", "2b", 0, 0.3331, 0.5], ["Cl", "4c", 0.1199, 0.4988, 0.703], ["Cl", "4c", 0.1823, 0.1903, 0.7008], ["Cl", "4c", 0.1894, 0.8184, 0.6975]], "relaxed_in": "r²SCAN+U+rVV10 (U = 2.3 eV on Co and 1 eV on V)", "starting_structure": "a calculated one from the Alexandria database"}, "values": {"magnetic_order": "antiferromagnetic", "kind_of_order_is_decided_in_this_method": false, "net_moment_μB_per_formula_unit": 0.0, "site_moments_μB": {"Co": [2.66, -2.66], "V": [1.75, -1.75], "Cl3": [0.04, -0.04], "Cl2": [0.05, -0.05]}, "with_spin_orbit": {"sizes_of_spin_moments_μB": {"Co": 2.66, "V": 1.75}}, "without_it_on_the_same_k_points": {"sizes_of_spin_moments_μB": {"Co": 2.66, "V": 1.75}}, "list_of_orders": [{"order": "the ground state's order (spins opposed in all of the Co–V pairs at 3.62 Å, none at 3.64 Å and all of the Co–Co pairs at 6.94 Å)", "energy_meV_per_magnetic_atom": -3.8}, {"order": "spins opposed in all of the Co–V pairs at 3.62 Å, none at 3.64 Å and none of the Co–Co pairs at 6.94 Å", "energy_meV_per_magnetic_atom": -3.7}, {"order": "spins opposed in all of the Co–V pairs at 3.62 Å, all at 3.64 Å and all of the Co–Co pairs at 6.94 Å", "energy_meV_per_magnetic_atom": -3.6}, {"order": "Co opposed to V (spins opposed in all of the Co–V pairs at 3.62 Å, all at 3.64 Å and none of the Co–Co pairs at 6.94 Å)", "energy_meV_per_magnetic_atom": -3.3}, {"order": "parallel spins", "energy_meV_per_magnetic_atom": 0}]}, "ground_state": {"method": "r²SCAN+U+rVV10", "program": "dft", "energy_above_hull_meV_per_atom": 35}, "notes_on_the_results": {"notes": ["By their coarse meshes of k-points, the list's energies can be several meV off.", "The crystal's relaxation began in space group P312 with 9 atoms in the primitive cell, and didn't keep that symmetry.", "The magnetic order is undecided, since the lowest states are too close to rank with confidence. One of them has a net moment of 1.0 μB per formula unit, and the values are for another. Spins are opposed in all of the Co–V pairs at 3.61 Å and in none at 3.65 Å.", "This is the lowest state found from 13 collinear starts. The list's distances and energies, per Co or V atom, are from rougher runs with fewer k-points, on the structure relaxed from parallel spins. With the two compared states relaxed and with the full k-points, this state lies 3.9 meV per Co or V atom below parallel spins. The gap depends on the order: in r²SCAN+U+rVV10 and on the same k-points, another state, with a net moment of 1.0 μB per formula unit, has a gap that is 0.18 eV narrower. The list leaves out further states, from −2.1 up.", "The electrons with a U may settle in several states, and this is the lowest that a search found in this cell. The orbitals with a U have less symmetry than the starting structure, and the atoms were free to follow. A run that starts from free atoms' orbitals, with high parallel spins, ends instead in a metal. That lies 142 meV per atom above the lowest state that a search of the orbitals finds, with both on a starting guess that a learned potential had relaxed and DFT hadn't."]}}